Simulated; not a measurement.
{"material": "amorphous SiO₂/largely crystalline HfO₂ with an oxide layer of 50% P and 50% Tc", "family": "dipole layers between amorphous silica and largely crystalline hafnia", "design": {"dopant": "P", "codopant": "Tc", "share": 50}, "added_cations_1e14_per_cm2": {"P": 3.63, "Tc": 3.63}, "method": "Learned potentials made this structure. NEP89 quenched the two films, and PET-MAD relaxed them, and then, with every mass set to 25 u, melted the middle of the stack at 5000 K, held it at 3200 K for 4.5 ps, cooled it to 1400 K in 9 ps and then to 100 K, and relaxed it. r²SCAN at 500 eV (PAW, Γ point, dipole correction) then relaxed it for up to 12 steps, towards 0.12 eV/Å. Atoms tagged 0 stayed where the potentials put them, and those tagged 2 moved as one body. The undoped stacks' and crystalline oxides' values were calculated beforehand in the DFT code, with the same PAW files. A threshold shift is the vacuum step of a blank, which is the same stack with a layer of HfO₂, less this stack's. In trials with P alone, no chain of bonds joined the silica to the hafnia in 3 of 16 cells. The shift of such a cell is that of two separate faces with the oxide between them, and not of a bonded gate stack. In trials with Tc alone, no chain of bonds joined the silica to the hafnia in 8 of 11 cells. The shift of such a cell is that of two separate faces with the oxide between them, and not of a bonded gate stack.", "check_against_measurements": "This method missed its check: for six elements, differences between mean shifts were 0.32 V off, where 0.25 was allowed and predicting no change gives 0.44. That supports a large change's direction, and not its size. The other quantities are unchecked. No measured shift was compared for P. No measured shift was compared for Tc.", "limits": "There is no silicon channel, gate metal or fixed charge, and the layer was put at the interface by hand. The potentials have no explicit long-range electrostatics. PET-MAD's energies favour large dipoles more than r²SCAN's do, so it probably exaggerates differences between layers. The slab's free faces can set its gap. The melt's height is fixed by an assumed volume for each oxide, which the added thickness mostly repeats.", "note": "This is one small glass. Its step scatters from glass to glass by 0.6 to 1.2 V, depending on the layer, so only the mean of many is a prediction. A state's shares are as the DFT code divides it among the atoms, and another division would give other shares.", "zero_of_the_shifts": "The blank only adds HfO₂ to HfO₂, which should shift nothing, yet its vacuum step lies 0.26 ± 0.05 V from that of the stack with no layer, for an unknown cause. So the zero of these shifts is unsure by about that much, and those from the blank were mostly more negative than the measured ones.", "r2SCAN": {"vacuum_step_hafnia_less_silica_eV": -2.138, "slab_gap_eV": 0.317, "highest_filled_state_shares": {"O": 0.92, "Si": 0.0, "Hf": 0.07, "Tc": 0.01, "P": 0.0}, "lowest_empty_state_shares": {"O": 0.49, "Si": 0.0, "Hf": 0.01, "Tc": 0.49, "P": 0.01}, "threshold_shift_V": 1.39, "largest_force_left_eV_per_angstrom": 0.245, "dopants": {"P": {"effective_coordination_number": 3.88, "oxygen_bond_angstrom": 1.537, "share_of_its_oxygens_on_Si": 0.0, "share_of_its_oxygens_on_Hf": 0.6}, "Tc": {"effective_coordination_number": 3.87, "oxygen_bond_angstrom": 1.725, "share_of_its_oxygens_on_Si": 0.0, "share_of_its_oxygens_on_Hf": 0.25}}, "Si_O_Si_bridges": 48, "oxygens_on_one_Si": 0, "O_O_bonds": 0}, "structure_from_the_learned_potentials": {"cell_angstrom": [10.5, 10.5, 31.0], "elements": "O Si Si O Si Si O O O O O O O O Si Si O Si O O Si O Si O O O O O O O O O Si Si Si Si O Si O O O O O O O O O Si Si Si O O Si O Si Si Si O O Si O Si O O O O O O O O Si O O O O Hf O Hf Hf O O Hf O O Hf O O O O O O O O O Hf O O O O Hf Hf O Hf Hf Hf O O Hf O Hf O O Hf Hf Hf O Hf O Hf Hf O Hf O O O O O O O O O O O O Hf O O Hf O O Hf Hf O O O Tc O O O O O O O O O O P O P O O O O Tc P Tc O O O O O O O O P Tc", "tags": "00111101010010011110101010000111100000111001111110000100010111100000100121211221211121122222111212121221122221222221121211111112212111122221121211111111111111111111111111111111", "positions_angstrom": [[3.792, 8.636, 7.496], [7.759, 6.128, 5.763], [9.822, 1.113, 9.247], [5.578, 9.416, 12.089], [0.074, 8.682, 8.781], [2.106, 9.483, 10.883], [2.529, 9.743, 5.567], [4.045, 5.272, 9.686], [0.84, 8.974, 7.37], [9.672, 7.342, 8.83], [9.82, 1.981, 7.898], [0.315, 0.647, 5.878], [1.136, 8.564, 9.985], [5.934, 2.507, 5.472], [5.158, 8.145, 8.237], [5.865, 0.458, 11.636], [8.075, 3.444, 11.668], [3.18, 1.174, 8.921], [4.571, 1.42, 11.805], [5.305, 6.587, 7.855], [0.836, 1.4, 11.758], [7.894, 6.068, 7.374], [4.826, 5.298, 11.114], [7.062, 10.428, 5.427], [6.505, 3.024, 9.522], [6.581, 5.103, 5.315], [7.075, 1.338, 7.625], [5.059, 8.904, 5.19], [7.426, 7.683, 5.354], [5.074, 8.291, 9.819], [3.13, 8.564, 11.686], [6.169, 0.448, 10.036], [7.442, 4.104, 10.323], [0.003, 4.905, 5.902], [1.467, 10.311, 6.651], [2.9, 5.617, 5.696], [6.392, 8.9, 7.494], [5.436, 4.038, 5.78], [4.16, 4.029, 11.883], [4.774, 6.711, 11.904], [8.586, 1.461, 10.199], [0.161, 3.307, 5.748], [8.515, 2.015, 5.576], [6.41, 5.217, 10.824], [1.259, 10.35, 11.959], [0.615, 1.543, 10.136], [3.144, 2.507, 9.87], [8.447, 1.875, 11.766], [6.102, 1.574, 8.877], [7.073, 1.446, 6.006], [10.377, 5.223, 7.501], [4.625, 1.343, 8.204], [3.629, 8.592, 5.86], [8.644, 4.854, 9.509], [6.535, 8.962, 5.856], [9.963, 1.967, 6.278], [4.356, 5.309, 8.12], [2.062, 2.359, 12.221], [9.2, 5.596, 5.181], [3.505, 2.594, 11.475], [3.028, 10.41, 9.92], [4.682, 8.247, 11.397], [9.691, 10.023, 8.99], [1.372, 5.433, 5.228], [4.016, 4.548, 5.109], [2.956, 5.472, 7.321], [5.168, 4.098, 7.395], [2.117, 0.875, 7.725], [9.902, 1.686, 12.484], [3.246, 7.139, 5.288], [9.157, 5.873, 8.353], [7.222, 1.007, 12.378], [4.25, 7.498, 25.891], [5.001, 3.628, 16.022], [0.752, 10.312, 25.846], [6.061, 10.318, 21.882], [4.318, 9.143, 22.227], [0.752, 3.692, 24.356], [4.252, 8.944, 24.369], [4.504, 8.293, 18.241], [6.004, 5.107, 23.875], [4.31, 7.819, 20.4], [4.292, 3.637, 18.445], [9.466, 4.032, 20.371], [4.251, 3.692, 24.359], [7.771, 3.919, 22.263], [6.188, 9.052, 20.235], [6.004, 10.357, 23.885], [0.751, 5.058, 25.831], [7.749, 10.312, 25.846], [7.754, 5.059, 25.831], [2.502, 5.106, 23.875], [2.838, 6.549, 19.881], [0.676, 6.482, 21.81], [2.617, 10.363, 21.613], [7.749, 2.254, 25.887], [0.475, 5.377, 14.699], [7.749, 7.499, 25.89], [4.641, 1.078, 21.238], [6.0, 6.354, 25.461], [7.446, 6.373, 18.598], [4.249, 2.252, 25.889], [0.752, 8.946, 24.372], [0.689, 2.903, 20.38], [7.947, 2.746, 20.638], [2.502, 2.578, 24.074], [9.502, 7.831, 24.08], [7.751, 8.945, 24.37], [9.5, 10.358, 23.89], [6.036, 5.332, 21.747], [6.0, 7.831, 24.078], [2.501, 10.358, 23.887], [9.501, 6.353, 25.461], [9.5, 1.111, 25.47], [2.501, 6.354, 25.461], [2.89, 9.224, 20.129], [2.354, 5.474, 21.74], [0.751, 2.254, 25.886], [9.367, 10.258, 21.719], [6.001, 1.107, 25.468], [4.264, 6.467, 21.965], [9.361, 5.626, 21.69], [8.039, 2.461, 18.459], [0.486, 5.138, 18.272], [0.905, 3.88, 22.202], [5.079, 1.81, 14.3], [7.547, 1.119, 21.689], [9.5, 2.579, 24.076], [4.255, 10.31, 25.843], [4.3, 5.694, 17.151], [4.252, 5.058, 25.832], [5.871, 6.369, 19.894], [2.401, 4.136, 20.053], [2.268, 1.636, 20.73], [2.513, 5.42, 18.246], [9.502, 5.106, 23.874], [5.999, 2.579, 24.075], [7.75, 3.693, 24.357], [2.502, 7.832, 24.079], [4.131, 3.895, 22.15], [4.108, 2.854, 20.469], [2.501, 1.109, 25.469], [8.805, 6.418, 19.863], [0.751, 7.498, 25.89], [7.592, 6.43, 22.146], [1.635, 6.458, 13.752], [7.345, 8.343, 18.119], [6.8, 0.259, 18.692], [5.625, 1.278, 16.793], [8.044, 4.696, 14.482], [2.535, 9.99, 17.17], [3.189, 5.995, 14.169], [1.381, 6.234, 12.099], [7.767, 9.186, 22.348], [8.535, 0.248, 16.558], [4.041, 8.49, 15.506], [5.665, 2.268, 15.538], [0.742, 9.62, 22.108], [5.095, 4.422, 17.388], [9.884, 3.873, 16.352], [7.232, 2.522, 15.66], [1.944, 3.93, 16.832], [0.41, 2.64, 18.337], [7.517, 1.379, 17.201], [7.319, 9.406, 19.201], [9.181, 5.62, 15.269], [8.594, 6.136, 16.836], [9.842, 1.498, 20.859], [1.403, 8.073, 14.162], [6.545, 4.663, 17.722], [9.123, 7.088, 14.458], [2.099, 7.196, 17.175], [8.676, 9.559, 19.868], [6.078, 3.55, 20.418], [0.502, 3.842, 17.377], [3.293, 8.507, 17.003]]}, "structure_after_r2SCAN": {"cell_angstrom": [10.5, 10.5, 31.0], "elements": "O Si Si O Si Si O O O O O O O O Si Si O Si O O Si O Si O O O O O O O O O Si Si Si Si O Si O O O O O O O O O Si Si Si O O Si O Si Si Si O O Si O Si O O O O O O O O Si O O O O Hf O Hf Hf O O Hf O O Hf O O O O O O O O O Hf O O O O Hf Hf O Hf Hf Hf O O Hf O Hf O O Hf Hf Hf O Hf O Hf Hf O Hf O O O O O O O O O O O O Hf O O Hf O O Hf Hf O O O Tc O O O O O O O O O O P O P O O O O Tc P Tc O O O O O O O O P Tc", "tags": "00111101010010011110101010000111100000111001111110000100010111100000100121211221211121122222111212121221122221222221121211111112212111122221121211111111111111111111111111111111", "positions_angstrom": [[3.792, 8.636, 7.496], [7.759, 6.128, 5.763], [9.814, 1.11, 9.242], [5.55, 9.408, 12.099], [0.066, 8.682, 8.773], [2.098, 9.474, 10.88], [2.529, 9.743, 5.567], [4.046, 5.264, 9.691], [0.84, 8.974, 7.37], [9.663, 7.345, 8.831], [9.82, 1.981, 7.898], [0.315, 0.647, 5.878], [1.119, 8.563, 9.988], [5.934, 2.507, 5.472], [5.158, 8.145, 8.237], [5.848, 0.455, 11.662], [8.061, 3.435, 11.673], [3.185, 1.158, 8.922], [4.571, 1.427, 11.943], [5.305, 6.587, 7.855], [0.829, 1.391, 11.756], [7.894, 6.068, 7.374], [4.818, 5.29, 11.12], [7.062, 10.428, 5.427], [6.501, 3.036, 9.523], [6.581, 5.103, 5.315], [7.075, 1.338, 7.625], [5.059, 8.904, 5.19], [7.426, 7.683, 5.354], [5.069, 8.282, 9.825], [3.105, 8.536, 11.685], [6.121, 0.483, 10.061], [7.439, 4.112, 10.326], [0.003, 4.905, 5.902], [1.467, 10.311, 6.651], [2.9, 5.617, 5.696], [6.392, 8.9, 7.494], [5.436, 4.038, 5.78], [4.158, 4.022, 11.898], [4.747, 6.7, 11.926], [8.574, 1.454, 10.194], [0.161, 3.307, 5.748], [8.515, 2.015, 5.576], [6.405, 5.219, 10.844], [1.261, 10.345, 11.964], [0.61, 1.527, 10.137], [3.173, 2.472, 9.905], [8.436, 1.865, 11.758], [6.099, 1.588, 8.875], [7.073, 1.446, 6.006], [10.377, 5.223, 7.501], [4.625, 1.343, 8.204], [3.629, 8.592, 5.86], [8.641, 4.862, 9.52], [6.535, 8.962, 5.856], [9.963, 1.967, 6.278], [4.356, 5.309, 8.12], [2.05, 2.354, 12.233], [9.2, 5.596, 5.181], [3.506, 2.58, 11.507], [3.035, 10.397, 9.929], [4.66, 8.233, 11.395], [9.682, 10.022, 8.983], [1.372, 5.433, 5.228], [4.016, 4.548, 5.109], [2.956, 5.472, 7.321], [5.168, 4.098, 7.395], [2.117, 0.875, 7.725], [9.891, 1.674, 12.478], [3.246, 7.139, 5.288], [9.157, 5.873, 8.353], [7.223, 0.987, 12.384], [4.221, 7.224, 26.572], [5.009, 3.122, 16.722], [0.724, 10.038, 26.527], [6.04, 9.992, 22.569], [4.3, 8.824, 22.886], [0.723, 3.418, 25.037], [4.224, 8.67, 25.05], [4.514, 7.874, 18.846], [5.975, 4.833, 24.555], [4.248, 7.524, 21.051], [4.542, 2.594, 19.122], [9.468, 3.724, 21.072], [4.222, 3.417, 25.039], [7.774, 3.663, 22.96], [6.143, 8.838, 20.809], [5.975, 10.083, 24.565], [0.722, 4.783, 26.512], [7.72, 10.037, 26.526], [7.725, 4.784, 26.512], [2.473, 4.832, 24.556], [2.687, 6.349, 20.573], [0.613, 6.164, 22.476], [2.613, 10.074, 22.292], [7.72, 1.98, 26.568], [0.498, 5.129, 15.411], [7.72, 7.224, 26.57], [4.6, 0.777, 22.012], [5.972, 6.079, 26.142], [7.318, 5.946, 19.209], [4.221, 1.978, 26.57], [0.723, 8.671, 25.052], [0.692, 2.605, 21.05], [7.924, 2.492, 21.379], [2.473, 2.303, 24.754], [9.473, 7.557, 24.76], [7.723, 8.67, 25.05], [9.471, 10.083, 24.57], [5.969, 5.061, 22.432], [5.972, 7.556, 24.759], [2.472, 10.084, 24.567], [9.472, 6.078, 26.142], [9.471, 0.836, 26.151], [2.472, 6.079, 26.142], [2.926, 9.014, 20.754], [2.315, 5.17, 22.417], [0.723, 1.98, 26.566], [9.35, 9.977, 22.397], [5.972, 0.832, 26.148], [4.203, 6.186, 22.616], [9.289, 5.334, 22.369], [8.083, 2.048, 19.152], [0.317, 4.869, 18.909], [0.938, 3.567, 22.857], [5.392, 1.644, 14.704], [7.499, 0.816, 22.318], [9.472, 2.304, 24.756], [4.227, 10.036, 26.524], [4.17, 4.93, 18.226], [4.224, 4.783, 26.512], [5.803, 6.101, 20.558], [2.443, 3.861, 20.64], [2.252, 1.349, 21.424], [2.284, 5.305, 18.914], [9.473, 4.832, 24.554], [5.971, 2.304, 24.755], [7.721, 3.419, 25.037], [2.473, 7.558, 24.76], [4.096, 3.623, 22.838], [4.078, 2.51, 21.18], [2.472, 0.834, 26.149], [8.648, 5.994, 20.481], [0.723, 7.224, 26.571], [7.537, 6.166, 22.807], [1.776, 6.025, 14.409], [7.354, 7.937, 18.771], [6.792, -0.171, 19.059], [5.77, 0.72, 17.126], [8.153, 4.228, 14.985], [2.762, 9.75, 17.649], [3.286, 5.494, 14.919], [1.572, 5.699, 12.777], [7.747, 8.894, 23.001], [8.899, 0.112, 17.367], [4.274, 8.116, 16.1], [5.761, 1.891, 16.073], [0.721, 9.336, 22.77], [5.057, 3.703, 18.219], [9.844, 3.517, 16.985], [7.337, 2.193, 16.416], [1.887, 3.686, 17.562], [0.336, 2.357, 19.012], [7.618, 1.034, 17.856], [7.313, 9.036, 19.803], [9.142, 5.256, 15.839], [8.407, 5.72, 17.362], [9.826, 1.22, 21.56], [1.65, 7.681, 14.677], [6.49, 4.126, 18.478], [9.035, 6.702, 15.002], [2.164, 6.953, 17.65], [8.631, 9.317, 20.483], [6.062, 3.309, 21.15], [0.433, 3.546, 18.042], [3.424, 8.221, 17.531]]}, "run_times": ["melt and quench of 2 cells with the learned potential PET-MAD, 64 runs (176 atoms): 3,109 to 8,227 s each on 4 vCPUs (AMD EPYC, Intel Xeon).", "r²SCAN relaxation, 126 runs (176 atoms): 161 to 2,006 s each on 16 vCPUs (AMD EPYC, Intel Xeon).", "HSE06 single point, 3 runs (176 atoms): 823 to 1,023 s each on 16 vCPUs (AMD EPYC)."]}